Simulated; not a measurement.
{"material": "Ru(0001) on N-ended TaN(10−12) (tungsten carbide structure)", "family": "metal films on conducting carbides and nitrides", "design": {"metal": "Ru(0001)", "substrate": "theta-TaN(10-12):N"}, "interface": "Ru(0001) on N-ended TaN(10−12) (tungsten carbide structure)", "metal_structure": "hcp", "model": "A clean film on a clean face, at 0 K. It is strained to a common cell with at least six of its atoms to a layer, and never to a smaller one or a multiple of that, even where the two lattices match, so it usually meets the face at many different sites. The work of adhesion is the work to part them, or twice the metal's surface energy if that is less. The contact angle follows from it by the Young–Dupré equation.", "method": "r²SCAN+rVV10 with PAW at 450 eV, in the DFT code. The learned potential PET-MAD searched for the face's reconstruction and the film's placing, and DFT relaxed the lowest that it found, with the ceramic's lower half held and the film's outer layers rigid. There is no dipole correction. Each material's crystal and surface energy, and an insulator's band edges, were calculated once beforehand, and aren't among this design's timed runs.", "check_against_measurements": {"summary": "The work of adhesion was compared with published wetting, mostly read at second hand (Samsonov 1980, Xiao 1996, Nicholas 1998, Frage 2002, and others). Nearly all is of liquid drops, whose works were divided by 0.78, the median ratio of the liquids' measured tensions to the calculated surface energies. Only six pairs on these crystals were scored, too few for a verdict. Changes between Ag, Cu, Co and Ni on TiN were 0.89 J/m² off, against 1.68 for predicting none. The one change of substrate was 2.7 J/m² off, against a single doubtful angle for Co on ZrN, so the least change is supported only for a change of metal. On TiN and TiC, Ag, Cu, Co and Sn came out 0.5 to 1.2 J/m² too high. Pairs that reacted in the laboratory or were disputed were left out, though some are allowed here, such as Co on TiC. The angle was not scored, and the height is unchecked. Those six are all on the rock salt structure. Two that were found later, Cu on Mo₂C and Ag on Ti₂SnC, were missed by 0.1 and 0.2 J/m². The second was calculated to wet fully, so its value is just twice silver's surface energy. The other structures are unchecked, as are films of Sb, Bi and compounds.", "properties": {"work of adhesion": {"bar": "missed, with an error in a change of 1.30 J/m² where at most 0.45 was allowed, on 4 independent changes where 8 were needed", "least_change_taken_as_resolved": "1.5 J/m²"}}}, "known_limit": "The work to part is the strained film's, while the metal's surface energy is the unstrained one. The contact angle, the cap on the work of adhesion and any interface energy therefore mix the two, and may be biased where the strain changes the film's area by over 5%, as it does in this cell. The size of that bias wasn't calculated.", "warnings": ["This face's ending names its highest atoms, or an ionic crystal's highest cation, which needn't make up its whole outer plane."], "work_of_adhesion_J_per_m2": 3.07, "work_to_part_J_per_m2": 3.07, "work_to_part_before_sides_relax_J_per_m2": 4.19, "work_to_part_by_PET_MAD_J_per_m2": 2.49, "given_back_as_sides_relax_J_per_m2": {"film": 0.15, "ceramic": 0.97}, "contact_angle_degrees": 93, "metal_surface_energy_J_per_m2": 3.24, "ceramic_surface_energy_mean_of_both_faces_J_per_m2": 3.75, "first_layer_above_highest_ceramic_atom_angstrom": 1.57, "first_layer_to_nearest_ceramic_atom": {"Ru–N": {"least_angstrom": 1.92, "mean_angstrom": 2.46, "film_atoms": 15, "film_atoms_near_the_least": 7, "near_means_within_angstrom": 0.35}, "Ru–Ta": {"least_angstrom": 2.51, "mean_angstrom": 2.95, "film_atoms": 15, "film_atoms_near_the_least": 9, "near_means_within_angstrom": 0.35}}, "in_the_top_angstrom_of_a_cell_of_the_bare_face": "1 N and 1 Ta", "area_angstrom2": 102.6, "film_principal_strains": [0.0628, 0.0224], "angle_as_laid_between_film_shortest_in_plane_bond_and_face_shortest_repeat_degrees": 15.9, "k_mesh": [3, 2, 1], "crystals": ["TaN is indexed in P-6m2, with a = 2.930 Å, c = 2.880 Å, as DFT relaxed it. It started from the Crystallography Open Database's entry 1538016, which PET-MAD relaxed first."], "structure_relaxed_by_PET_MAD": {"cell_angstrom": [[7.844, -2.618, 0.0], [7.8, 10.473, 0.0], [0.0, 0.0, 27.081]], "elements": ["N", "N", "N", "N", "N", "N", "Ta", "Ta", "Ta", "Ta", "Ta", "Ta", "N", "N", "N", "N", "N", "N", "Ta", "Ta", "Ta", "Ta", "Ta", "Ta", "N", "N", "N", "N", "N", "N", "Ta", "Ta", "Ta", "Ta", "Ta", "Ta", "N", "N", "N", "N", "N", "N", "Ta", "Ta", "Ta", "Ta", "Ta", "Ta", "N", "N", "N", "N", "N", "N", "Ta", "Ta", "Ta", "Ta", "Ta", "Ta", "N", "N", "N", "N", "N", "N", "Ta", "Ta", "Ta", "Ta", "Ta", "Ta", "N", "N", "N", "N", "N", "N", "Ta", "Ta", "Ta", "Ta", "Ta", "Ta", "Ru", "Ru", "Ru", "Ru", "Ru", "Ru", "Ru", "Ru", "Ru", "Ru", "Ru", "Ru", "Ru", "Ru", "Ru", "Ru", "Ru", "Ru", "Ru", "Ru", "Ru", "Ru", "Ru", "Ru", "Ru", "Ru", "Ru", "Ru", "Ru", "Ru", "Ru", "Ru", "Ru", "Ru", "Ru", "Ru", "Ru", "Ru", "Ru", "Ru", "Ru", "Ru", "Ru", "Ru", "Ru", "Ru", "Ru", "Ru", "Ru", "Ru", "Ru", "Ru", "Ru", "Ru", "Ru", "Ru", "Ru", "Ru", "Ru", "Ru"], "positions_angstrom": [[6.967, -1.374, 13.784], [4.406, 3.844, 13.694], [10.851, 3.846, 13.489], [8.275, 9.058, 13.484], [5.725, 1.248, 13.62], [9.584, 6.439, 13.416], [10.309, 1.909, 12.944], [7.667, 7.116, 12.982], [14.189, 7.128, 12.944], [3.792, 1.906, 13.005], [8.942, 4.498, 12.966], [5.041, -0.708, 12.964], [1.96, 0.992, 12.323], [7.151, 3.597, 12.312], [5.85, 6.22, 12.305], [11.068, 8.823, 12.317], [8.476, 1.003, 12.35], [12.386, 6.204, 12.329], [7.889, -0.95, 11.788], [5.254, 4.282, 11.754], [11.794, 4.274, 11.732], [9.175, 9.541, 11.723], [6.581, 1.666, 11.751], [10.502, 6.908, 11.694], [3.257, 3.295, 11.249], [8.468, 5.871, 11.186], [7.165, 8.502, 11.21], [4.572, 0.666, 11.241], [9.767, 3.268, 11.186], [5.906, -1.949, 11.258], [9.179, 1.33, 10.381], [6.559, 6.566, 10.366], [13.1, 6.573, 10.368], [2.657, 1.349, 10.383], [7.864, 3.949, 10.362], [3.988, -1.275, 10.366], [0.692, 0.355, 9.998], [5.898, 2.964, 9.99], [4.593, 5.581, 9.99], [9.815, 8.208, 9.982], [7.221, 0.344, 10.006], [11.133, 5.586, 9.987], [3.988, 3.642, 9.161], [9.203, 6.26, 9.161], [7.888, 8.878, 9.161], [5.303, 1.024, 9.161], [10.518, 3.642, 9.161], [6.618, -1.595, 9.161], [2.048, 2.667, 8.696], [7.262, 5.286, 8.696], [5.947, 7.904, 8.696], [3.362, 0.049, 8.696], [8.577, 2.667, 8.696], [12.477, 7.904, 8.696], [7.942, 0.71, 7.897], [5.313, 5.946, 7.897], [11.842, 5.946, 7.897], [1.413, 0.71, 7.897], [6.628, 3.328, 7.897], [10.527, 8.564, 7.897], [4.684, 2.351, 7.48], [9.898, 4.969, 7.48], [8.583, 7.588, 7.48], [5.998, -0.267, 7.48], [11.213, 2.351, 7.48], [15.113, 7.588, 7.48], [2.724, 3.007, 6.587], [7.938, 5.625, 6.587], [6.623, 8.243, 6.587], [4.038, 0.388, 6.587], [9.253, 3.007, 6.587], [13.153, 8.243, 6.587], [8.599, -0.6, 6.297], [5.97, 4.637, 6.297], [12.499, 4.637, 6.297], [2.07, -0.6, 6.297], [7.284, 2.019, 6.297], [11.184, 7.255, 6.297], [6.636, 0.052, 5.5], [4.007, 5.289, 5.5], [10.536, 5.289, 5.5], [0.107, 0.052, 5.5], [5.322, 2.67, 5.5], [9.221, 7.907, 5.5], [24.308, 6.876, 15.237], [19.019, 8.517, 15.318], [18.471, 11.288, 15.282], [21.737, 7.808, 15.285], [21.1, 10.475, 15.193], [20.646, 13.166, 15.269], [23.837, 9.749, 15.224], [23.211, 12.521, 15.265], [22.529, 15.331, 15.38], [25.962, 11.623, 15.378], [25.3, 14.394, 15.344], [24.709, 17.165, 15.294], [27.929, 13.56, 15.316], [27.38, 16.276, 15.244], [29.975, 15.514, 15.421], [17.46, 8.263, 17.335], [20.121, 7.32, 17.33], [19.604, 10.141, 17.353], [22.777, 6.584, 17.389], [22.21, 9.344, 17.343], [21.642, 12.072, 17.341], [24.762, 8.418, 17.298], [24.241, 11.197, 17.323], [23.705, 13.994, 17.349], [26.914, 10.298, 17.354], [26.355, 13.188, 17.365], [25.812, 15.96, 17.342], [21.056, 14.834, 17.356], [28.385, 15.044, 17.349], [23.214, 16.824, 17.377], [24.283, 6.866, 19.453], [19.054, 8.612, 19.453], [18.522, 11.404, 19.453], [21.669, 7.739, 19.453], [21.137, 10.532, 19.453], [20.605, 13.324, 19.453], [23.752, 9.659, 19.453], [23.22, 12.452, 19.453], [22.688, 15.244, 19.453], [25.834, 11.579, 19.453], [25.303, 14.372, 19.453], [24.771, 17.165, 19.453], [27.917, 13.499, 19.453], [27.385, 16.292, 19.453], [30.0, 15.419, 19.453], [17.488, 8.262, 21.581], [20.103, 7.39, 21.581], [19.571, 10.182, 21.581], [22.718, 6.517, 21.581], [22.186, 9.31, 21.581], [21.654, 12.103, 21.581], [24.8, 8.437, 21.581], [24.268, 11.23, 21.581], [23.737, 14.023, 21.581], [26.883, 10.357, 21.581], [26.351, 13.15, 21.581], [25.82, 15.943, 21.581], [21.122, 14.896, 21.581], [28.434, 15.07, 21.581], [23.205, 16.816, 21.581]]}, "structure_relaxed_by_DFT": {"cell_angstrom": [[7.844, -2.618, 0.0], [7.8, 10.473, 0.0], [0.0, 0.0, 27.081]], "elements": ["N", "N", "N", "N", "N", "N", "Ta", "Ta", "Ta", "Ta", "Ta", "Ta", "N", "N", "N", "N", "N", "N", "Ta", "Ta", "Ta", "Ta", "Ta", "Ta", "N", "N", "N", "N", "N", "N", "Ta", "Ta", "Ta", "Ta", "Ta", "Ta", "N", "N", "N", "N", "N", "N", "Ta", "Ta", "Ta", "Ta", "Ta", "Ta", "N", "N", "N", "N", "N", "N", "Ta", "Ta", "Ta", "Ta", "Ta", "Ta", "N", "N", "N", "N", "N", "N", "Ta", "Ta", "Ta", "Ta", "Ta", "Ta", "N", "N", "N", "N", "N", "N", "Ta", "Ta", "Ta", "Ta", "Ta", "Ta", "Ru", "Ru", "Ru", "Ru", "Ru", "Ru", "Ru", "Ru", "Ru", "Ru", "Ru", "Ru", "Ru", "Ru", "Ru", "Ru", "Ru", "Ru", "Ru", "Ru", "Ru", "Ru", "Ru", "Ru", "Ru", "Ru", "Ru", "Ru", "Ru", "Ru", "Ru", "Ru", "Ru", "Ru", "Ru", "Ru", "Ru", "Ru", "Ru", "Ru", "Ru", "Ru", "Ru", "Ru", "Ru", "Ru", "Ru", "Ru", "Ru", "Ru", "Ru", "Ru", "Ru", "Ru", "Ru", "Ru", "Ru", "Ru", "Ru", "Ru"], "positions_angstrom": [[6.948, -1.391, 13.685], [4.398, 3.834, 13.662], [10.83, 3.848, 13.439], [8.214, 9.013, 13.521], [5.737, 1.258, 13.582], [9.619, 6.448, 13.392], [10.319, 1.921, 12.913], [7.668, 7.07, 12.962], [14.188, 7.107, 12.924], [3.842, 1.924, 12.97], [8.915, 4.519, 12.985], [5.085, -0.692, 12.961], [1.98, 0.998, 12.321], [7.163, 3.616, 12.305], [5.858, 6.226, 12.3], [11.086, 8.827, 12.338], [8.507, 1.001, 12.351], [12.393, 6.212, 12.34], [7.917, -0.944, 11.764], [5.278, 4.302, 11.712], [11.815, 4.277, 11.699], [9.198, 9.544, 11.753], [6.608, 1.68, 11.724], [10.513, 6.913, 11.67], [3.265, 3.302, 11.232], [8.478, 5.881, 11.187], [7.177, 8.51, 11.22], [4.589, 0.671, 11.236], [9.786, 3.261, 11.174], [5.91, -1.949, 11.247], [9.19, 1.338, 10.371], [6.569, 6.572, 10.359], [13.105, 6.573, 10.367], [2.662, 1.344, 10.386], [7.877, 3.955, 10.36], [3.989, -1.276, 10.378], [0.706, 0.359, 10.013], [5.917, 2.976, 9.995], [4.61, 5.588, 9.989], [9.824, 8.22, 10.002], [7.234, 0.349, 10.01], [11.143, 5.589, 9.994], [3.988, 3.642, 9.161], [9.203, 6.26, 9.161], [7.888, 8.878, 9.161], [5.303, 1.024, 9.161], [10.518, 3.642, 9.161], [6.618, -1.595, 9.161], [2.048, 2.667, 8.696], [7.262, 5.286, 8.696], [5.947, 7.904, 8.696], [3.362, 0.049, 8.696], [8.577, 2.667, 8.696], [12.477, 7.904, 8.696], [7.942, 0.71, 7.897], [5.313, 5.946, 7.897], [11.842, 5.946, 7.897], [1.413, 0.71, 7.897], [6.628, 3.328, 7.897], [10.527, 8.564, 7.897], [4.684, 2.351, 7.48], [9.898, 4.969, 7.48], [8.583, 7.588, 7.48], [5.998, -0.267, 7.48], [11.213, 2.351, 7.48], [15.113, 7.588, 7.48], [2.724, 3.007, 6.587], [7.938, 5.625, 6.587], [6.623, 8.243, 6.587], [4.038, 0.388, 6.587], [9.253, 3.007, 6.587], [13.153, 8.243, 6.587], [8.599, -0.6, 6.297], [5.97, 4.637, 6.297], [12.499, 4.637, 6.297], [2.07, -0.6, 6.297], [7.284, 2.019, 6.297], [11.184, 7.255, 6.297], [6.636, 0.052, 5.5], [4.007, 5.289, 5.5], [10.536, 5.289, 5.5], [0.107, 0.052, 5.5], [5.322, 2.67, 5.5], [9.221, 7.907, 5.5], [24.298, 6.9, 15.249], [19.025, 8.533, 15.268], [18.546, 11.39, 15.251], [21.769, 7.828, 15.277], [21.121, 10.497, 15.195], [20.664, 13.198, 15.261], [23.824, 9.653, 15.168], [23.211, 12.602, 15.226], [22.558, 15.387, 15.331], [25.976, 11.652, 15.327], [25.324, 14.402, 15.312], [24.839, 17.231, 15.204], [27.949, 13.559, 15.26], [27.364, 16.337, 15.197], [30.026, 15.569, 15.356], [17.489, 8.302, 17.314], [20.129, 7.374, 17.298], [19.604, 10.166, 17.319], [22.773, 6.588, 17.372], [22.224, 9.378, 17.311], [21.654, 12.099, 17.331], [24.805, 8.462, 17.262], [24.259, 11.227, 17.269], [23.724, 14.045, 17.303], [26.913, 10.354, 17.335], [26.364, 13.19, 17.327], [25.826, 15.985, 17.305], [21.089, 14.868, 17.3], [28.425, 15.092, 17.283], [23.243, 16.871, 17.321], [24.3, 6.9, 19.367], [19.071, 8.646, 19.367], [18.539, 11.439, 19.367], [21.686, 7.773, 19.367], [21.154, 10.566, 19.367], [20.622, 13.359, 19.367], [23.768, 9.693, 19.367], [23.236, 12.486, 19.367], [22.705, 15.279, 19.367], [25.851, 11.613, 19.367], [25.319, 14.406, 19.367], [24.788, 17.199, 19.367], [27.934, 13.533, 19.367], [27.402, 16.326, 19.367], [30.017, 15.453, 19.367], [17.505, 8.297, 21.495], [20.12, 7.424, 21.495], [19.588, 10.217, 21.495], [22.734, 6.551, 21.495], [22.202, 9.344, 21.495], [21.671, 12.137, 21.495], [24.817, 8.471, 21.495], [24.285, 11.264, 21.495], [23.754, 14.057, 21.495], [26.9, 10.391, 21.495], [26.368, 13.184, 21.495], [25.836, 15.977, 21.495], [21.139, 14.93, 21.495], [28.451, 15.104, 21.495], [23.222, 16.85, 21.495]]}, "run_times": ["search of a film's placings with PET-MAD (144 atoms): 141 s on 16 vCPUs (AMD EPYC).", "r²SCAN+rVV10 relaxation of a slab, 5 runs (60 to 144 atoms): 37 to 640 s each on 16 vCPUs (AMD EPYC, Intel Xeon)."]}